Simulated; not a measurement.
{"step": "TiCl4* + SiCl3* → TiCl3* + SiCl4*", "face": "C54-TiSi₂(111)", "about": "Part of a network of reactions for the thermal atomic layer deposition of TiSi2 on itself. The slab was cut from the crystal at rev-vdW-DF2's lattice (a = 4.805, b = 8.267, c = 8.541 Å), and is 6.9 Å thick, with its lowest 42% of atoms held and Si outermost. In rev-vdW-DF2 it had the lowest surface energy of 26 endings of 9 low-index faces that aren't polar, each in its smallest cell, at chemical potentials midway between those of the film's equilibria with its two neighbouring solids. In rev-vdW-DF2's tests of this slab with Cl, CO and an adatom, a finer k-mesh than the energies' moved an energy of adsorption by up to 0.01 eV (1.1%), a wider cell (where the site was the same) by 0.006 eV (0.5%), and more held layers by 0.04 eV (3.5%), where the percentages are of those energies' mean size. The film is taken to be this form of the crystal, though it may grow in another, or be amorphous.", "method": "Plane-wave PAW DFT in our DFT code. rev-vdW-DF2 made the structures and vibrations, from starts that learned potentials proposed, and r²SCAN+rVV10, optB88-vdW and RPBE are single points on those structures. optB88-vdW is close kin to rev-vdW-DF2, so their agreement shows little, and RPBE has no dispersion, so it binds large fragments too weakly. A star marks what is adsorbed. Each fragment is alone in its cell on a clean face, where a film that grows is crowded and rough. Energies are electronic, with no zero-point energy unless they say so. The slab is Ti24Si48, with its lowest 30 atoms held, in a cell of 1.36 nm² by 25 Å, with a dipole correction. Its k-mesh is 2×2 shifted for structures and 3×3 for energies, which are extrapolated from a Gaussian smearing of 0.2 eV. Each energy had a search for lower electronic states. rev-vdW-DF2's also tested for a magnet, and the other methods have spin only where it found one. Wavenumbers are with the slab held still, so by the reduced mass the stretch of a bond to one of its atoms is too low, by up to about half where that atom is much the lighter. Reactants and products are each at their lowest found, and apart, from runs that aren't among those timed here. For a metal complex that any cycle doses, a whole silane, H2, O2, O3 and N2O, that is only among the forms in which it lands from the gas. Atoms count as bonded within 1.22 times the sum of their covalent radii plus 0.1 Å, and hollows of different stacking aren't told apart.", "search": "The learned potential PET-MAD began 18 scans and 40 guesses with the bonds half made, and refined the lowest, which it also tried at 24 other places. Another learned potential climbed from 32 copies of the lowest tops. DFT tried 3 of the lowest paths, and a lower one may exist. Moves between sites and conformers are taken to be faster than the step. One calculator jumped between all these structures, which is the likely cause of any warning on its trajectory's energy.", "known_errors": ["Against 15 barriers of small molecules on Ru, Rh, Ir and NiAl, derived from measurements (three are those of functionals that match molecular beams, one of them RPBE), the mean absolute error was 0.41 eV (46% of the mean size) in rev-vdW-DF2, 0.50 (55%) in r²SCAN+rVV10, 0.35 (39%) in optB88-vdW and 0.16 (18%) in RPBE. On average rev-vdW-DF2 put the 7 from the gas 0.56 eV (77%) too low, the 5 splittings on the surface 0.29 eV (31%) too low and the 3 recombinations 0.28 eV (22%) too high. In rev-vdW-DF2, 29 differences between them of over 0.2 eV (0.87 on average) were 58% off, and 86% had the right sign. So rev-vdW-DF2 missed our pass mark (0.2 eV and 25%, with differences under 50% off and 85% right in sign). RPBE met it. Trends between faces are barely tested. No measured case had a halogen, a precursor or a large ligand, or was on Mo or a silicide.", "In all 26 whole reactions that were checked against tabulated enthalpies (of metal halides, carbonyls and RuO₄), all four methods put the way from the gaseous precursor to the film too far uphill, by a mean 1.6 to 1.9 eV a molecule (47% to 57% of the mean size). Their spread doesn't show this error, and how it's shared among the steps is unknown.", "A random 162 steps were searched again on PET-MAD alone, about three times as hard and from another seed. In rev-vdW-DF2 its top was over 0.1 eV lower (about 14% of a typical barrier) in 24, and that much higher in 11. Only 10 of the lower ones were converged saddles that lead to the products, and those were at most 0.5 eV lower.", "As a test of the program alone, VASP made r²SCAN+rVV10 single points on the same structures for 1099 steps of smaller fragments without spin. Its barriers differed from our DFT code's by a mean 0.004 eV (0.6% of their mean size), and by at most 0.03."], "outcome": "The top is a saddle that was converged on DFT's forces, with a negative curvature along its mode. DFT relaxations from its two sides gave the structures before and after it. Those could stop at 0.05 eV/Å, so either may be a shelf and no true minimum.", "top_above_the_reactants_eV": {"rev-vdW-DF2": 1.04, "r²SCAN+rVV10": 1.06, "optB88-vdW": 0.95, "RPBE": 0.84, "range": "0.22 eV, 23% of their mean size (0.11 eV without RPBE)"}, "reaction_energy_eV": {"rev-vdW-DF2": 0.67, "r²SCAN+rVV10": 0.53, "optB88-vdW": 0.55, "RPBE": -0.17, "range": "0.84 eV, 175% of their mean size (0.14 eV without RPBE)", "signs": "differ, but only by RPBE's"}, "rates": {"about": "By transition-state theory, at kT/h over the highest in free energy of the top and the two sides, with no tunnelling, diffusion or count of equivalent paths. Where two fragments meet, a constant is per site, and is to be multiplied by both coverages. The adsorbate's atoms vibrate harmonically on a rigid slab, with imaginary modes and those under 50 cm⁻¹ raised to that, which understates the entropy of what is loosely bound.", "°C": [200, 300, 400], "forward": {"rev-vdW-DF2_zero_point_change_to_the_top_eV": -0.01, "rev-vdW-DF2_prefactor_over_the_top_at_300_°C_per_s": "7.6e+12", "log10_rate_constant_per_s": {"rev-vdW-DF2": [1.9, 3.9, 5.2], "r²SCAN+rVV10": [1.7, 3.6, 5.0], "optB88-vdW": [2.9, 4.6, 5.9], "RPBE": [4.0, 5.5, 6.7], "range": [2.3, 1.9, 1.7], "range_without_RPBE": [1.2, 1.0, 0.9]}}, "backward": {"rev-vdW-DF2_zero_point_change_to_the_top_eV": -0.04, "rev-vdW-DF2_prefactor_over_the_top_at_300_°C_per_s": "1.5e+12", "log10_rate_constant_per_s": {"rev-vdW-DF2": [8.6, 9.3, 9.7], "r²SCAN+rVV10": [6.9, 7.8, 8.5], "optB88-vdW": [8.3, 9.0, 9.5], "RPBE": [1.7, 3.6, 4.9], "range": [6.9, 5.7, 4.8], "range_without_RPBE": [1.7, 1.5, 1.2]}}}, "in_rev-vdW-DF2": {"apart": {"TiCl4*": "Ti to 2 Si and 1 Ti; Cl to 1 Ti (×2)", "SiCl3*": "Si to 1 Si and 1 Ti", "TiCl3*": "Ti to 2 Si and 1 Ti", "SiCl4*": "no bond to the slab"}, "along_the_path": {"before": {"eV_against_the_top_on_the_structures_mesh": -0.38, "parting_Ti1–Cl4_Å": 2.44, "forming_Cl4–Si7_Å": 3.4, "bonded": "Ti to 1 Si; Cl to 1 Ti; Si to 1 Si"}, "top": {"eV_against_the_top_on_the_structures_mesh": 0.0, "parting_Ti1–Cl4_Å": 3.5, "forming_Cl4–Si7_Å": 2.35, "bonded": "Ti to 2 Si; Cl to 1 Ti (×2); Si to 1 Si"}, "after": {"eV_against_the_top_on_the_structures_mesh": -0.41, "parting_Ti1–Cl4_Å": 4.27, "forming_Cl4–Si7_Å": 2.07, "bonded": "Ti to 2 Si; Si to 1 Si; Cl to 1 Si and 1 Ti"}}, "at_the_top": {"bonds_to_the_slab_Å": {"Ti1–Si(s)": [2.6, 2.78], "Cl4–Ti(s)": [2.7], "Si7–Si(s)": [2.34], "Cl8–Ti(s)": [2.56]}, "own_bonds_Å": {"Ti1–Cl2": 2.22, "Ti1–Cl3": 2.25, "Ti1–Cl5": 2.21, "Cl4–Si7": 2.35, "Cl6–Si7": 2.05, "Si7–Cl8": 2.6, "Si7–Cl9": 2.07}, "bader_charge_e": -0.84, "bader_charges_e": {"Ti1": 1.69, "Cl2": -0.52, "Cl3": -0.56, "Cl4": -0.67, "Cl5": -0.54, "Cl6": -0.71, "Si7": 1.78, "Cl8": -0.61, "Cl9": -0.72}, "work_function_eV": {"clean": 4.68, "with_it": 5.45}, "d_band_centre_of_the_bonded_atoms_when_clean_eV": 1.13, "largest_move_of_a_slab_atom_Å": 0.16, "wavenumbers_cm-1": "75i 26 34 40 44 48 61 68 75 84 91 107 112 128 129 143 152 168 189 203 242 256 362 404 427 519 554", "structure_Å": "Ti1 0.00 0.00 1.92; Cl2 1.69 -0.53 3.26; Cl3 -0.19 2.20 2.34; Cl4 0.61 -3.45 1.77; Cl5 -1.86 -0.91 2.70; Cl6 -1.89 -4.45 3.85; Si7 -0.87 -5.21 2.24; Cl8 -2.56 -7.12 1.70; Cl9 0.56 -6.56 2.88; Si(s) -0.91 -0.74 -0.60; Si(s) 1.50 -0.92 0.01; Ti(s) 0.20 -3.08 -0.88; Si(s) -1.47 -4.80 0.01; Ti(s) -2.74 -6.91 -0.85"}}, "notes": ["SiCl4* is taken as it lands from the gas, with no full bond from its Si to the slab. A form with one may be much lower, and may be the one in which it lands on another face.", "Past the top further bonds part, to give TiCl3* + SiCl3* + Cl*, so the path doesn't end at the equation's products, and any backward rate follows only from detailed balance."], "run_times": ["a search for a fragment's poses with the learned potential PET-MAD (77 atoms): 620 s on 16 vCPUs (AMD EPYC).", "a search for a step's saddles with the learned potential PET-MAD (81 atoms): 1,361 s on 16 vCPUs (AMD EPYC).", "rev-vdW-DF2 search for a saddle and its ends in our DFT code, with the learned potential PET-MAD choosing the steps, 2 runs (81 atoms): 822 to 932 s each on 16 vCPUs (AMD EPYC, Intel Xeon).", "rev-vdW-DF2 relaxation of a slab in our DFT code (72 atoms): 25 s on 16 vCPUs (AMD EPYC).", "rev-vdW-DF2 single point on a slab in our DFT code, with a search for lower electronic states, 3 runs (72 to 81 atoms): 14 to 272 s each on 16 vCPUs (AMD EPYC).", "r²SCAN+rVV10 single point on a slab in our DFT code, with a search for lower electronic states, 2 runs (72 to 81 atoms): 85 to 129 s each on 16 vCPUs (AMD EPYC).", "optB88-vdW single point on a slab in our DFT code, with a search for lower electronic states, 2 runs (72 to 81 atoms): 27 to 70 s each on 16 vCPUs (AMD EPYC).", "RPBE single point on a slab in our DFT code, with a search for lower electronic states, 2 runs (72 to 81 atoms): 19 to 42 s each on 16 vCPUs (AMD EPYC).", "searches for saddles and their ends with a learned potential, and not DFT (81 atoms): 6 s on one shared H100.", "rev-vdW-DF2 force constants of an adsorbate by finite differences in our DFT code, 2 runs (81 atoms): 363 to 436 s each on 16 vCPUs (AMD EPYC)."]}